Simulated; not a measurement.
{"material": "amorphous SiO₂/largely crystalline HfO₂ with an oxide layer of 75% W and 25% Ce", "family": "dipole layers between amorphous silica and largely crystalline hafnia", "design": {"dopant": "W", "codopant": "Ce", "share": 25}, "added_cations_1e14_per_cm2": {"Ce": 1.81, "W": 5.44}, "method": "Learned potentials made this structure. NEP89 quenched the two films, and PET-MAD relaxed them, and then, with every mass set to 25 u, melted the middle of the stack at 5000 K, held it at 3200 K for 4.5 ps, cooled it to 1400 K in 9 ps and then to 100 K, and relaxed it. r²SCAN at 500 eV (PAW, Γ point, dipole correction) then relaxed it for up to 12 steps, towards 0.12 eV/Å. Atoms tagged 0 stayed where the potentials put them, and those tagged 2 moved as one body. The undoped stacks' and crystalline oxides' values were calculated beforehand in the DFT code, with the same PAW files. A threshold shift is the vacuum step of a blank, which is the same stack with a layer of HfO₂, less this stack's.", "check_against_measurements": "This method missed its check: for six elements, differences between mean shifts were 0.32 V off, where 0.25 was allowed and predicting no change gives 0.44. That supports a large change's direction, and not its size. The other quantities are unchecked. No measured shift was compared for Ce. No measured shift was compared for W.", "limits": "There is no silicon channel, gate metal or fixed charge, and the layer was put at the interface by hand. The potentials have no explicit long-range electrostatics. PET-MAD's energies favour large dipoles more than r²SCAN's do, so it probably exaggerates differences between layers. The slab's free faces can set its gap. The melt's height is fixed by an assumed volume for each oxide, which the added thickness mostly repeats.", "note": "This is one small glass. Its step scatters from glass to glass by 0.6 to 1.2 V, depending on the layer, so only the mean of many is a prediction. A state's shares are as the DFT code divides it among the atoms, and another division would give other shares.", "zero_of_the_shifts": "The blank only adds HfO₂ to HfO₂, which should shift nothing, yet its vacuum step lies 0.26 ± 0.05 V from that of the stack with no layer, for an unknown cause. So the zero of these shifts is unsure by about that much, and those from the blank were mostly more negative than the measured ones.", "threshold_shift_of_all_cells_V": {"mean": -0.38, "standard_error": 0.066, "cells": 123, "mean_from_the_stack_with_no_layer": -0.108}, "r2SCAN": {"vacuum_step_hafnia_less_silica_eV": -0.764, "slab_gap_eV": 1.508, "highest_filled_state_shares": {"O": 0.96, "Si": 0.0, "Hf": 0.04, "W": 0.0, "Ce": 0.0}, "lowest_empty_state_shares": {"O": 0.03, "Si": 0.0, "Hf": 0.0, "W": 0.0, "Ce": 0.96}, "threshold_shift_V": -1.077, "largest_force_left_eV_per_angstrom": 0.117, "dopants": {"Ce": {"effective_coordination_number": 4.34, "oxygen_bond_angstrom": 2.204, "share_of_its_oxygens_on_Si": 0.1, "share_of_its_oxygens_on_Hf": 0.7}, "W": {"effective_coordination_number": 4.63, "oxygen_bond_angstrom": 1.838, "share_of_its_oxygens_on_Si": 0.04, "share_of_its_oxygens_on_Hf": 0.65}}, "Si_O_Si_bridges": 44, "oxygens_on_one_Si": 8, "O_O_bonds": 0}, "structure_from_the_learned_potentials": {"cell_angstrom": [10.5, 10.5, 31.0], "elements": "O Si O Si O O Si Si O Si O Si O O O O Si O O O O Si Si O O O Si O O O O O Si O O O O Si O O O O Si O O Si Si Si O O O Si O O Si O O O O O O Si Si O O O O O Si Si Si Si O Hf O O Hf O O O Hf Hf O O O Hf O Hf O Hf O O Hf O O O O Hf O O O O O Hf Hf O O Hf Hf O O Hf Hf O Hf O O Hf O O O O O O O O Hf O Hf O Hf O O O O O O Hf O O O Hf Hf Hf O W O O O O O O O W W W O O Ce W W O O O O O O Ce O O O O O O", "tags": "001110000111110001010111100110010101011101101011111100110110000000000011112222222112121111212222121111112121222222222121111222211122121211112111111111111111111111111111111111", "positions_angstrom": [[10.264, 2.8, 5.624], [2.263, 7.018, 7.168], [3.924, 1.193, 17.488], [6.742, 9.728, 12.433], [5.532, 5.911, 9.864], [3.798, 2.827, 8.413], [10.419, 5.594, 7.664], [8.931, 3.667, 6.133], [3.517, 6.931, 6.165], [6.736, 6.909, 13.849], [5.328, 1.48, 10.155], [4.162, 2.567, 9.999], [9.965, 4.489, 12.022], [3.796, 10.009, 10.41], [2.628, 7.058, 8.749], [5.298, 7.05, 7.989], [6.586, 6.3, 8.581], [8.346, 9.876, 12.404], [7.691, 7.498, 8.646], [8.702, 6.379, 10.695], [1.378, 5.684, 6.985], [9.595, 0.378, 12.355], [3.12, 8.912, 11.407], [9.081, 2.608, 10.126], [10.45, 0.443, 10.974], [4.754, 1.205, 6.472], [3.985, 2.627, 6.809], [6.342, 9.53, 10.863], [0.045, 10.427, 13.528], [5.816, 10.239, 8.442], [1.142, 0.468, 6.254], [3.312, 7.018, 14.328], [9.658, 3.0, 8.694], [3.295, 9.266, 12.979], [2.437, 2.69, 6.26], [1.906, 9.024, 15.34], [10.167, 6.987, 8.44], [8.625, 5.481, 12.028], [4.742, 3.641, 11.157], [6.361, 8.333, 13.185], [7.506, 3.908, 5.346], [1.549, 8.85, 11.022], [5.318, 10.38, 9.981], [3.308, 9.922, 7.564], [9.016, 1.916, 12.608], [5.055, 7.336, 6.402], [0.465, 9.654, 10.135], [9.058, 7.428, 9.515], [2.928, 5.232, 10.344], [6.032, 0.578, 12.948], [9.574, 8.815, 10.07], [3.148, 4.063, 11.432], [1.452, 8.335, 6.66], [1.031, 9.946, 8.661], [3.859, 6.46, 9.835], [2.66, 2.634, 10.724], [5.306, 8.948, 6.178], [3.882, 7.538, 11.043], [5.68, 5.717, 13.809], [5.923, 6.235, 5.536], [10.247, 4.506, 8.846], [1.723, 9.815, 7.239], [6.281, 4.722, 6.108], [6.855, 5.044, 7.597], [4.933, 3.802, 6.18], [8.547, 2.899, 7.515], [9.44, 5.187, 6.442], [0.447, 2.175, 8.109], [0.943, 2.064, 6.539], [4.836, 10.209, 7.137], [3.264, 8.601, 14.476], [9.037, 3.186, 11.625], [5.556, 3.764, 19.668], [0.552, 0.003, 15.384], [0.687, 6.362, 25.59], [0.682, 8.804, 25.652], [9.437, 2.416, 25.229], [2.433, 6.411, 23.632], [4.183, 6.361, 25.589], [2.434, 1.164, 23.648], [2.433, 7.657, 25.221], [1.141, 3.66, 20.217], [0.548, 2.019, 18.708], [9.433, 9.136, 23.838], [4.077, 5.168, 22.001], [5.936, 2.416, 25.229], [4.172, 0.304, 22.004], [6.142, 0.801, 21.526], [5.441, 6.575, 19.837], [2.23, 6.544, 21.55], [5.931, 6.415, 23.631], [0.808, 5.072, 21.941], [0.686, 4.998, 24.113], [2.434, 3.882, 23.832], [7.685, 8.804, 25.654], [0.684, 3.56, 25.648], [9.694, 9.967, 16.77], [9.434, 7.66, 25.222], [6.34, 2.636, 17.255], [2.343, 5.454, 19.833], [0.815, 10.232, 21.997], [2.857, 7.583, 17.735], [7.159, 2.507, 21.577], [3.157, 9.517, 17.2], [4.184, 10.25, 24.13], [0.528, 7.602, 21.469], [9.437, 6.412, 23.635], [9.421, 6.088, 21.369], [7.685, 10.252, 24.132], [5.936, 3.886, 23.834], [7.686, 1.118, 25.606], [2.435, 2.414, 25.23], [0.684, 10.25, 24.13], [9.438, 3.882, 23.83], [7.688, 4.998, 24.111], [0.688, 1.117, 25.606], [4.182, 8.802, 25.65], [9.14, 2.2, 21.608], [4.186, 1.116, 25.605], [0.753, 2.387, 21.786], [9.578, 3.829, 20.502], [8.461, 1.247, 17.95], [10.29, 9.339, 19.256], [5.935, 9.14, 23.842], [7.688, 3.561, 25.644], [5.935, 1.168, 23.648], [5.934, 7.658, 25.221], [6.975, 7.305, 15.465], [3.782, 5.108, 14.436], [7.901, 10.423, 22.068], [4.184, 4.998, 24.113], [2.433, 9.137, 23.839], [3.659, 7.977, 21.243], [9.435, 1.163, 23.649], [4.32, 9.165, 15.59], [7.682, 6.364, 25.584], [6.082, 9.267, 20.752], [2.306, 1.045, 21.598], [7.65, 5.199, 21.96], [1.447, 0.145, 17.433], [4.184, 3.559, 25.646], [2.843, 5.618, 17.789], [9.63, 9.295, 21.187], [5.814, 5.036, 21.107], [1.995, 1.415, 15.177], [5.056, 2.424, 18.421], [9.367, 0.778, 20.254], [8.752, 3.827, 17.527], [7.654, 4.096, 11.885], [7.375, 1.131, 15.278], [0.9, 4.538, 18.02], [5.785, 8.379, 18.026], [7.592, 6.119, 17.926], [4.852, 8.364, 19.955], [10.072, 0.421, 18.35], [6.294, 6.933, 17.102], [2.76, 2.398, 20.242], [2.516, 4.773, 15.972], [6.334, 2.606, 13.646], [8.254, 2.31, 16.259], [9.689, 5.33, 17.816], [9.804, 6.256, 19.361], [10.004, 1.96, 15.891], [3.659, 3.679, 17.995], [5.625, 1.169, 19.592], [2.746, 4.447, 12.905], [8.435, 7.762, 21.158], [2.065, 2.492, 16.837], [9.928, 6.305, 16.438], [4.728, 3.233, 14.604], [8.177, 6.391, 13.259], [4.888, 5.86, 16.89], [7.785, 3.622, 15.084], [3.787, 9.598, 19.162]]}, "structure_after_r2SCAN": {"cell_angstrom": [10.5, 10.5, 31.0], "elements": "O Si O Si O O Si Si O Si O Si O O O O Si O O O O Si Si O O O Si O O O O O Si O O O O Si O O O O Si O O Si Si Si O O O Si O O Si O O O O O O Si Si O O O O O Si Si Si Si O Hf O O Hf O O O Hf Hf O O O Hf O Hf O Hf O O Hf O O O O Hf O O O O O Hf Hf O O Hf Hf O O Hf Hf O Hf O O Hf O O O O O O O O Hf O Hf O Hf O O O O O O Hf O O O Hf Hf Hf O W O O O O O O O W W W O O Ce W W O O O O O O Ce O O O O O O", "tags": "001110000111110001010111100110010101011101101011111100110110000000000011112222222112121111212222121111112121222222222121111222211122121211112111111111111111111111111111111111", "positions_angstrom": [[10.264, 2.8, 5.624], [2.263, 7.018, 7.168], [4.729, 1.461, 17.474], [6.985, 9.798, 12.497], [5.543, 5.943, 9.862], [3.798, 2.827, 8.413], [10.419, 5.594, 7.664], [8.931, 3.667, 6.133], [3.517, 6.931, 6.165], [7.13, 6.992, 13.865], [5.429, 1.554, 10.138], [4.24, 2.613, 9.984], [10.114, 4.463, 11.918], [3.908, 10.068, 10.391], [2.628, 7.058, 8.749], [5.298, 7.05, 7.989], [6.586, 6.3, 8.581], [8.597, 9.869, 12.479], [7.691, 7.498, 8.646], [8.708, 6.324, 10.643], [1.378, 5.684, 6.985], [9.816, 0.408, 12.45], [3.242, 8.982, 11.394], [9.092, 2.585, 10.132], [10.576, 0.442, 11.014], [4.754, 1.205, 6.472], [3.985, 2.627, 6.809], [6.493, 9.72, 10.941], [0.296, 10.554, 13.637], [5.816, 10.239, 8.442], [1.142, 0.468, 6.254], [3.839, 7.209, 14.321], [9.658, 3.0, 8.694], [3.534, 9.389, 12.934], [2.437, 2.69, 6.26], [2.402, 9.189, 15.371], [10.167, 6.987, 8.44], [8.791, 5.464, 12.001], [4.839, 3.768, 11.005], [6.619, 8.351, 13.163], [7.506, 3.908, 5.346], [1.663, 8.894, 11.043], [5.428, 10.457, 9.999], [3.308, 9.922, 7.564], [9.185, 1.931, 12.657], [5.055, 7.336, 6.402], [0.532, 9.641, 10.159], [9.067, 7.429, 9.515], [2.915, 5.305, 10.4], [6.394, 0.632, 13.177], [9.649, 8.777, 10.118], [3.276, 4.116, 11.426], [1.452, 8.335, 6.66], [1.031, 9.946, 8.661], [3.874, 6.491, 9.834], [2.776, 2.659, 10.795], [5.306, 8.948, 6.178], [3.964, 7.593, 11.018], [6.118, 5.761, 13.874], [5.923, 6.235, 5.536], [10.247, 4.506, 8.846], [1.723, 9.815, 7.239], [6.281, 4.722, 6.108], [6.855, 5.044, 7.597], [4.933, 3.802, 6.18], [8.547, 2.899, 7.515], [9.44, 5.187, 6.442], [0.447, 2.175, 8.109], [0.943, 2.064, 6.539], [4.836, 10.209, 7.137], [3.705, 8.791, 14.451], [9.13, 3.167, 11.634], [6.33, 4.101, 19.762], [1.13, 0.231, 15.383], [1.728, 6.618, 25.621], [1.722, 9.059, 25.682], [10.477, 2.671, 25.26], [3.473, 6.667, 23.662], [5.223, 6.616, 25.619], [3.474, 1.419, 23.678], [3.473, 7.913, 25.251], [2.183, 3.866, 20.139], [1.516, 2.318, 18.719], [10.474, 9.392, 23.869], [5.103, 5.484, 22.027], [6.976, 2.671, 25.26], [5.206, 0.531, 22.05], [7.174, 1.055, 21.57], [6.455, 6.92, 19.787], [3.232, 6.79, 21.589], [6.971, 6.671, 23.661], [1.828, 5.332, 21.991], [1.726, 5.254, 24.144], [3.474, 4.137, 23.863], [8.725, 9.059, 25.684], [1.725, 3.816, 25.679], [10.438, 10.268, 16.944], [10.474, 7.915, 25.252], [7.032, 2.956, 17.444], [3.292, 5.714, 19.852], [1.855, 10.486, 22.038], [3.624, 7.871, 17.709], [8.204, 2.749, 21.59], [3.876, 9.788, 17.179], [5.224, 10.506, 24.16], [1.554, 7.865, 21.475], [10.477, 6.667, 23.665], [10.444, 6.353, 21.407], [8.726, 10.507, 24.162], [6.976, 4.142, 23.865], [8.726, 1.374, 25.637], [3.475, 2.669, 25.26], [1.724, 10.506, 24.161], [10.478, 4.137, 23.861], [8.728, 5.253, 24.142], [1.728, 1.372, 25.637], [5.223, 9.058, 25.68], [10.18, 2.535, 21.664], [5.226, 1.372, 25.636], [1.827, 2.64, 21.743], [10.633, 4.117, 20.515], [9.341, 1.657, 18.114], [11.357, 9.68, 19.328], [6.976, 9.396, 23.873], [8.728, 3.816, 25.675], [6.975, 1.423, 23.678], [6.974, 7.914, 25.251], [7.477, 7.425, 15.437], [4.2, 5.278, 14.328], [8.904, 10.641, 22.101], [5.224, 5.253, 24.144], [3.474, 9.392, 23.869], [4.657, 8.253, 21.236], [10.475, 1.418, 23.679], [4.832, 9.457, 15.441], [8.723, 6.619, 25.615], [7.066, 9.591, 20.637], [3.351, 1.273, 21.623], [8.674, 5.446, 21.968], [2.225, 0.46, 17.352], [5.224, 3.814, 25.676], [3.574, 5.91, 17.804], [10.649, 9.563, 21.253], [6.812, 5.408, 21.111], [2.604, 1.578, 15.019], [5.736, 2.712, 18.611], [10.358, 1.08, 20.324], [9.575, 4.161, 17.402], [7.793, 4.097, 11.994], [7.94, 1.285, 15.618], [1.695, 4.844, 18.098], [6.573, 8.681, 17.935], [8.473, 6.419, 17.881], [5.779, 8.695, 19.908], [10.995, 0.746, 18.447], [7.044, 7.129, 17.173], [3.867, 2.576, 20.203], [3.16, 5.065, 16.0], [6.72, 2.55, 14.145], [8.959, 2.538, 16.432], [10.518, 5.653, 17.833], [10.606, 6.583, 19.375], [10.601, 2.172, 15.804], [4.309, 3.929, 18.046], [6.443, 1.481, 19.705], [3.042, 4.511, 12.942], [9.456, 8.039, 21.262], [3.05, 2.742, 16.581], [10.866, 6.643, 16.491], [4.976, 3.363, 14.88], [8.538, 6.457, 13.227], [5.651, 6.044, 17.142], [8.267, 3.72, 15.147], [4.64, 9.866, 19.122]]}, "run_times": ["melt and quench of 2 cells with the learned potential PET-MAD, 64 runs (174 atoms): 2,205 to 5,605 s each on 4 vCPUs (AMD EPYC, Intel Xeon).", "r²SCAN relaxation, 128 runs (174 atoms): 479 to 16,549 s each on 16 vCPUs (AMD EPYC, Intel Xeon).", "HSE06 single point, 4 runs (174 atoms): 662 to 1,140 s each on 16 vCPUs (AMD EPYC, Intel Xeon)."]}